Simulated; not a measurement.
{"formula": "Zr3Pt4Zn2", "space_group": "C2/m", "property": "relaxed structure and formation energy", "method": {"name": "r²SCAN", "program": "our DFT code", "known_error": "On alloys and other crystals with few anions or none in our tests, it missed measured formation enthalpies by 0.05 eV per atom and volumes by 1.5% on average. Its competing phases and elements may have used any of our builds. Put on one zero, their energies agreed within 0.13 meV per atom in nine of ten, but about one magnetic run in fifty ended in another state."}, "notes": ["A learned potential took the relaxation's first steps, and DFT finished it. No distortion of lower symmetry was looked for, except any that an order of spins or orbitals brings, so the crystal may be unstable against one.", "The values with spin–orbit coupling rest on a further run, with no atom moved. All the others leave it out. In our tests on six compounds, our DFT code and VASP differed by 0.01 eV per atom on average in the coupling's effect on the formation energy.", "The hull is built from a list of measured and predicted phases of these elements, in the same method. Most of those were relaxed by a learned potential and then loosely by DFT, which in a few left the potential's cell as it was.", "In our tests the cohesive energies of 22 transition metals missed by 0.4 eV per atom on average, and a compound carries its elements' errors in proportion.", "The states at the Fermi level are averaged over about 0.1 eV.", "A label such as Zr1 counts that element's sites, in the structure's order.", "The formation energy is relative to ω-Zr (lower in r²SCAN than its usual form), fcc Pt and hcp Zn.", "Our list of phases has no other structure of this formula, so none was compared."], "structure": {"cell": {"a": 8.208, "b": 4.692, "c": 8.429, "beta": 102.24}, "sites": [["Zr", "2a", 0, 0, 0], ["Zr", "4i", 0.3728, 0, 0.2602], ["Pt", "4i", 0.0493, 0, 0.334], ["Pt", "4i", 0.3128, 0, 0.9278], ["Zn", "4i", 0.268, 0, 0.5989]], "relaxed_in": "r²SCAN", "before_relaxation": {"source": "a calculated one from the Alexandria database", "space_group": "C2/m", "cell": {"a": 8.226, "b": 4.73, "c": 8.477, "beta": 100.94}, "sites": [["Zr", "2a", 0, 0, 0], ["Zr", "4i", 0.3743, 0, 0.2584], ["Pt", "4i", 0.0501, 0, 0.334], ["Pt", "4i", 0.317, 0, 0.9271], ["Zn", "4i", 0.2687, 0, 0.5981]]}}, "values": {"formation_energy_eV_per_atom": -0.92, "energy_above_hull_meV_per_atom": 88, "cohesive_energy_eV_per_atom": 5.67, "band_gap_eV": 0.0, "states_at_fermi_level_per_eV_per_atom": 0.58, "unenhanced_sommerfeld_coefficient_mJ_per_K2_per_mol_of_atoms": 1.37, "density_g_per_cm3": 12.4, "volume_Å3_per_atom": 17.62, "magnetic_order": "none", "formation_energy_with_spin_orbit_eV_per_atom": -0.901, "band_gap_with_spin_orbit_eV": 0.0, "states_at_fermi_level_with_spin_orbit_per_eV_per_atom": 0.57, "dimensions_of_bonding": 3, "is_polar": false, "nearest_neighbours_Å": {"Pt–Zn": 2.55, "Zr–Pt": 2.74}, "neighbours": {"Zr1": "8 Pt (4 at 2.76 and 4 at 2.80 Å) and 6 Zr (2 at 3.37 and 4 at 3.52 Å)", "Zr2": "7 Pt at 2.74 to 3.30 Å, 4 Zn (1 at 2.94, 2 at 2.97 and 1 at 3.15 Å) and 3 Zr (1 at 3.37 and 2 at 3.52 Å)", "Pt1": "4 Zn (1 at 2.55 and 3 at 2.78 Å), 4 Zr (3 at 2.76 and 1 at 2.85 Å) and 1 Pt at 3.07 Å", "Pt2": "1 Zn at 2.72 Å, 7 Zr at 2.74 to 3.30 Å and 4 Pt (2 at 2.93, 1 at 3.06 and 1 at 3.30 Å)", "Zn": "5 Pt (1 at 2.55, 1 at 2.72 and 3 at 2.78 Å), 2 Zn at 2.86 Å and 4 Zr (1 at 2.94, 2 at 2.97 and 1 at 3.15 Å)"}, "lowest_mixture_of_other_formulas": [{"formula": "ZrPt2Zn", "space_group": "Pmmn", "share_of_atoms": 0.444, "formation_energy_eV_per_atom": -0.978, "structure_is_from": "OQMD"}, {"formula": "ZrPtZn", "space_group": "Cmcm", "share_of_atoms": 0.333, "formation_energy_eV_per_atom": -0.914, "structure_is_from": "Alexandria"}, {"formula": "ZrPt", "space_group": "Cmcm", "share_of_atoms": 0.222, "formation_energy_eV_per_atom": -1.207, "structure_is_from": "the Materials Project"}], "energy_above_that_mixture_meV_per_atom": 88}, "notes_on_the_results": {"notes": ["No lower state came from starting with parallel or opposed spins."]}, "run_times": {"relaxation_and_ground_state": ["The learned potential PET-MAD, first guess at the structure, which DFT may not use (9 atoms): 15 s on 4 vCPUs (Intel Xeon).", "Our DFT code, r²SCAN single point, 5 runs (9 atoms): from 8 s to 14 s (both of those: 240 k-points, light settings) on 4 vCPUs (AMD EPYC), summing to 55 s.", "Our DFT code, r²SCAN single point, 9 runs: from 8 s (9 atoms, 240 k-points, spin-polarised, light settings) to 27 s (18 atoms, 120 k-points, spin-polarised, light settings) on 16 vCPUs (AMD EPYC), summing to 2.4 min.", "Our DFT code, r²SCAN relaxation (9 atoms, 256 k-points, 6 steps): 15 s on 16 vCPUs (AMD EPYC).", "Our DFT code, r²SCAN single point with band energies (9 atoms, 288 k-points, bands at 369 k-points): 17 s on 16 vCPUs (AMD EPYC).", "Our DFT code, r²SCAN single point with density of states (9 atoms, 108 k-points, 864-point k-mesh for the density of states): 12 s on 16 vCPUs (AMD EPYC).", "Our DFT code, r²SCAN+SOC single point with density of states (9 atoms, 108 k-points, 864-point k-mesh for the density of states): 35 s on 16 vCPUs (AMD EPYC).", "Together these used 64 vCPU-minutes."]}}